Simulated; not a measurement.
{"formula": "Sc8NiGa2", "space_group": "C2/m", "property": "relaxed structure and formation energy", "method": {"name": "r²SCAN", "program": "dft", "known_error": "On magnetic metals in our tests, it missed measured formation enthalpies by 0.08 eV per atom and volumes by 2% on average. Its competing phases and elements may have used any of our builds. Put on one zero, their energies agreed within 0.13 meV per atom in nine of ten, but about one magnetic run in fifty ended in another state."}, "notes": ["A learned potential took the relaxation's first steps, and DFT finished it. No distortion of lower symmetry was looked for, except any that an order of spins or orbitals brings, so the crystal may be unstable against one.", "The hull is built from a list of measured and predicted phases of these elements, in the same method. Most of those were relaxed by a learned potential and then loosely by DFT, which in a few left the potential's cell as it was.", "In our tests the cohesive energies of 22 transition metals missed by 0.4 eV per atom on average, and a compound carries its elements' errors in proportion.", "The states at the Fermi level are averaged over about 0.1 eV.", "A label such as Sc1 counts that element's sites, in the structure's order.", "The formation energy is relative to hcp Sc (ferromagnetic in r²SCAN, unlike the real metal; the moments lower that metal by about 40 meV per Sc atom), ferromagnetic fcc Ni and α-Ga.", "Our list of phases has no other structure of this formula, so none was compared.", "r²SCAN can give a metal moments that are too large, or that the real one lacks, and can choose the wrong order."], "caution": "Some of these results are doubtful; see the notes after them.", "structure": {"cell": {"a": 17.046, "b": 4.584, "c": 6.106, "beta": 104.74}, "sites": [["Sc", "4i", 0.0897, 0, 0.4579], ["Sc", "4i", 0.1512, 0, 0.982], ["Sc", "4i", 0.2893, 0, 0.6854], ["Sc", "4i", 0.4784, 0, 0.2158], ["Ni", "2a", 0, 0, 0], ["Ga", "4i", 0.3166, 0, 0.2528]], "relaxed_in": "r²SCAN", "before_relaxation": {"source": "a calculated one from the Alexandria database", "space_group": "C2/m", "cell": {"a": 16.928, "b": 4.606, "c": 6.108, "beta": 102.47}, "sites": [["Sc", "4i", 0.0912, 0, 0.4626], ["Sc", "4i", 0.1504, 0, 0.9826], ["Sc", "4i", 0.2904, 0, 0.6877], ["Sc", "4i", 0.48, 0, 0.2222], ["Ni", "2a", 0, 0, 0], ["Ga", "4i", 0.3134, 0, 0.2469]]}}, "values": {"formation_energy_eV_per_atom": -0.327, "energy_above_hull_meV_per_atom": 86, "cohesive_energy_eV_per_atom": 4.2, "band_gap_eV": 0.0, "states_at_fermi_level_per_eV_per_atom": 0.81, "unenhanced_sommerfeld_coefficient_mJ_per_K2_per_mol_of_atoms": 1.92, "density_g_per_cm3": 4.01, "volume_Å3_per_atom": 20.98, "magnetic_order": "antiferromagnetic", "kind_of_order_is_decided_in_this_method": true, "net_moment_μB_per_formula_unit": 0.0, "dimensions_of_bonding": 3, "is_polar": false, "nearest_neighbours_Å": {"Sc–Ni": 2.61, "Sc–Ga": 2.8}, "neighbours": {"Sc1": "1 Ni at 2.83 Å, 2 Ga at 3.08 Å and 10 Sc at 3.10 to 3.43 Å", "Sc2": "1 Ni at 2.61 Å, 3 Ga (2 at 2.83 and 1 at 2.88 Å) and 7 Sc at 3.06 to 3.33 Å", "Sc3": "4 Ga (1 at 2.80, 2 at 3.00 and 1 at 3.38 Å) and 8 Sc at 3.06 to 3.34 Å", "Sc4": "2 Ni at 2.72 Å, 1 Ga at 2.82 Å and 8 Sc at 2.91 to 3.43 Å", "Ni": "8 Sc (2 at 2.61, 4 at 2.72 and 2 at 2.83 Å) [cube]", "Ga": "10 Sc at 2.80 to 3.38 Å"}, "lowest_mixture_of_other_formulas": [{"formula": "Sc8NiGa3", "space_group": "P6_3mc", "share_of_atoms": 0.727, "formation_energy_eV_per_atom": -0.524, "structure_is_by_analogy": true}, {"formula": "Sc", "share_of_atoms": 0.151}, {"formula": "Sc3Ni", "space_group": "Pnma", "share_of_atoms": 0.121, "formation_energy_eV_per_atom": -0.257, "structure_is_by_analogy": true}], "energy_above_that_mixture_meV_per_atom": 86}, "notes_on_the_results": {"notes": ["Against the structure on which the magnetic orders were first compared, the lowest one's relaxation strains the crystal by up to 1.3% and shifts atoms by up to 0.06 Å."]}, "run_times": {"relaxation_and_ground_state": ["The learned potential PET-OMat, first guess at the structure, which DFT may not use (11 atoms): 7 s on 4 vCPUs (AMD EPYC).", "r²SCAN single point, 2 runs (11 atoms): 21 s (48 k-points, spin-polarised) and 22 s (200 k-points, light settings) on 4 vCPUs (AMD EPYC).", "r²SCAN single point, 40 runs (spin-polarised): from 14 s (11 atoms, 200 k-points, light settings) to 2.0 min (22 atoms, 144 k-points, light settings) on 16 vCPUs, summing to 30 min.", "r²SCAN relaxation, 2 runs (spin-polarised, 6 steps): 36 s (11 atoms, 196 k-points) and 51 s (22 atoms, 80 k-points) on 16 vCPUs (AMD EPYC).", "r²SCAN single point, 2 runs (22 atoms, 144 k-points, spin-polarised, light settings): 94 s to 1.7 min each on 16 vCPUs (AMD EPYC).", "r²SCAN single point with band energies (22 atoms, 196 k-points, bands at 154 k-points, spin-polarised): 98 s on 16 vCPUs (AMD EPYC).", "Together these used 9.6 vCPU-hours."]}}